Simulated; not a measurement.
{"formula": "K2AgIn3Se6", "space_group": "C2/c", "property": "relaxed structure and ground state", "method": {"name": "PBE", "program": "dft", "in_general": "The crystal is relaxed with density functional theory in a plane-wave PAW code, using PBE, a GGA functional, with spin. DFT starts from a learned potential's guess (PET-MAD or PET-OMat) where that lies near the starting structure, and from the starting structure too where the guess goes far. A few collinear magnetic orders are tried wherever a moment survives, and the relaxation keeps the starting symmetry unless such an order lowers it. All this is at 0 K, for perfectly ordered crystals, without zero-point energy, spin–orbit coupling, a Hubbard U or long-range dispersion forces."}, "structure": {"cell": {"a": 11.921, "b": 11.899, "c": 21.757, "beta": 98.17}, "sites": [["K", "8f", 0.0675, 0.1764, 0.0827], ["K", "8f", 0.1534, 0.4523, 0.4172], ["Ag", "4e", 0, 0.0642, 0.25], ["Ag", "4e", 0, 0.5664, 0.25], ["In", "8f", 0.0357, 0.1845, 0.8882], ["In", "8f", 0.2139, 0.4355, 0.6126], ["In", "8f", 0.2461, 0.1852, 0.75], ["Se", "8f", 0.0457, 0.3351, 0.5407], ["Se", "8f", 0.101, 0.4277, 0.1757], ["Se", "8f", 0.1163, 0.0534, 0.6748], ["Se", "8f", 0.1403, 0.2018, 0.3247], ["Se", "8f", 0.1552, 0.0349, 0.9595], ["Se", "8f", 0.1551, 0.3162, 0.8255]], "relaxed_in": "PBE", "starting_structure": "a calculated one from the Materials Project", "before_relaxation": {"space_group": "C2/c", "cell": {"a": 11.748, "b": 11.724, "c": 21.384, "beta": 98.1}, "sites": [["K", "8f", 0.0699, 0.1773, 0.0831], ["K", "8f", 0.1549, 0.4498, 0.4168], ["Ag", "4e", 0, 0.0625, 0.25], ["Ag", "4e", 0, 0.5653, 0.25], ["In", "8f", 0.0351, 0.1862, 0.8886], ["In", "8f", 0.2146, 0.4369, 0.6117], ["In", "8f", 0.2471, 0.186, 0.75], ["Se", "8f", 0.0483, 0.334, 0.5393], ["Se", "8f", 0.1006, 0.4261, 0.1748], ["Se", "8f", 0.1171, 0.0544, 0.6744], ["Se", "8f", 0.1397, 0.201, 0.3254], ["Se", "8f", 0.1564, 0.0385, 0.9609], ["Se", "8f", 0.1556, 0.3175, 0.8257]]}}, "values": {"volume_Å3_per_atom": 31.82, "density_g_per_cm3": 4.37, "formation_energy_eV_per_atom": -0.762, "band_gap_eV": 1.06, "least_direct_gap_eV": 1.06, "magnetic_order": "none"}, "notes_on_the_results": {"notes": ["Relaxed K₂AgIn₃Se₆: space group C2/c, 48 atoms in the primitive cell, 31.82 Å³ per atom, 4.37 g/cm³", "Neighbours: K1 and K2 have 7 Se at 3.39 to 3.68 Å. Ag1 and Ag2 have 4 Se at 2.68 to 2.71 Å [AgSe₄ tetrahedron, angles 105 to 117°]. In1, In2 and In3 have 4 Se at 2.61 to 2.65 Å [InSe₄ tetrahedron, angles 100 to 119°]. Se1 and Se5 have 2 In at 2.64 to 2.65 Å (105 to 106° apart) and 3 K at 3.40 to 3.68 Å. Se2, Se3, Se4 and Se6 have 2 In at 2.61 to 2.63 Å, 1 Ag at 2.68 to 2.71 Å and 2 K at 3.39 to 3.62 Å.", "Formation energy: −0.762 eV per atom, from bcc K (space group Im-3m), fcc Ag (space group Fm-3m), tetragonal In (space group I4/mmm) and trigonal Se (space group P3_121).", "Magnetism: no moments survive from a start with parallel spins.", "Band gap (PBE): 1.06 eV, direct, at Γ."]}, "run_times": {"this_calculation": ["The learned potential PET-MAD, first guess at the structure, which DFT may not use (48 atoms): 10 s on 4 vCPUs (AMD EPYC).", "PBE single point, 2 runs (48 atoms): 35 s (9 k-points, spin-polarised) and 60 s (36 k-points) on 16 vCPUs.", "PBE relaxation (48 atoms, 9 k-points, 6 steps): 41 s on 16 vCPUs (Intel Xeon).", "PBE single point with band energies, 2 runs (48 atoms, 9 k-points): 15 s (bands at 5 k-points) and 47 s (bands at 40 k-points) on 16 vCPUs (Intel Xeon).", "Together these used 53 vCPU-minutes."]}}